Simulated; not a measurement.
{"formula": "SrGa4", "space_group": "I4/mmm", "property": "surface energy and work function", "of": {"face": "(1 1 2)", "termination": "Ga, with SrGa2 at 0.64 Å beneath it as cut"}, "method": {"name": "r²SCAN on a slab", "program": "dft", "known_error": "In our r²SCAN tests, work functions were 0.2 eV too low on average and up to 0.7 (37 faces of 16 crystals), and five elements' mean surface energies within 21% of measurement; compounds' are untested."}, "notes": ["The surface stress is rough: in our test on one face of a metal, it went from 0.8 to 1.9 N/m with the mesh and the thickness.", "The cut breaks 20.6 Sr–Ga (3.38 to 3.47 Å) and 15.5 Ga–Ga (2.63 to 3.13 Å) bonds per nm², for the two new faces together.", "The slab is bare and stoichiometric. A learned potential (PET-OMat) chose its cut and starting positions, from which r²SCAN relaxed it. A reconstruction may have been missed, and no other thickness was tried."], "values": {"surface_energy_J_per_m2": 0.69, "work_function_eV": 3.76, "tensile_surface_stress_averaged_over_directions_N_per_m": 2.3, "outer_atoms_move_out_from_slab_middle_A": {"Ga": -0.13}}, "structure": {"cell": {"a": 4.432, "c": 10.676}, "sites": [["Sr", "2a", 0, 0, 0], ["Ga", "4d", 0, 0.5, 0.25], ["Ga", "4e", 0, 0, 0.3823]], "relaxed_in": "r²SCAN", "starting_structure": "a measured one from the Crystallography Open Database", "slab": {"atoms": 30, "thickness_A": 16.2, "surface_cell": {"a": 6.19, "b": 6.27, "gamma": 90.0}}}, "ground_state": {"method": "r²SCAN", "program": "dft", "energy_above_hull_meV_per_atom": 0, "magnetic_order": "none"}, "run_times": {"this_property": ["The learned potential PET-OMat, first guess at the structure, which DFT may not use (5 atoms): 9 s on 4 vCPUs (AMD EPYC).", "The learned potential PET-OMat, screening and relaxations of candidate slabs, 3 runs (at most 112 atoms): from 36 s (1 face) to 2.8 min (12 faces) on 16 vCPUs, summing to 4.1 min.", "r²SCAN relaxation in a fixed cell, 5 runs (cell with vacuum): from 34 s (30 atoms, 45 k-points, 5 steps) to 60 s (40 atoms, 36 k-points, 5 steps) on 16 vCPUs (AMD EPYC), summing to 3.8 min.", "r²SCAN single point, 7 runs: from 17 s (10 atoms, 1,183 k-points) to 64 s (40 atoms, 65 k-points, cell with vacuum) on 16 vCPUs (AMD EPYC), summing to 4.9 min.", "r²SCAN single point, 3 runs (5 atoms): from 15 s (13×13×13 k-mesh) to 46 s (1,944 k-points) on 4 vCPUs (AMD EPYC), summing to 1.7 min.", "Together these used 3.5 vCPU-hours.", "These runs were for 5 cuts of its faces together."]}}